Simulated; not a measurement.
{"formula": "PdGaRhO6", "space_group": "P4_2nm", "property": "effective masses", "method": {"name": "r²SCAN without spin–orbit coupling or phonons, as the bare bands' conductivity masses, averaged over each edge's carriers at 300 K", "program": "The DFT code and BoltzTraP2 26.3.1"}, "notes": ["A carrier's mass is the harmonic mean over directions.", "The distance to the next band is the least at one k-point, among the states within 0.1 eV of the edge.", "The moments are held in their order, which a real crystal may have lost at 300 K. Another order, even of nearly the same energy, can halve or double a heavy mass.", "The remaining notes are on the crystal's structure and ground state.", "r²SCAN can choose the wrong magnetic order, or give one to a crystal that really has none."], "caution": "Some of these results are doubtful; see the notes after them.", "structure": {"cell": {"a": 4.506, "c": 9.163}, "sites": [["Pd", "2a", 0, 0, 0], ["Ga", "2a", 0, 0, 0.332], ["Rh", "2a", 0, 0, 0.6645], ["O", "4c", 0.1904, 0.1904, 0.4981], ["O", "4c", 0.1927, 0.1927, 0.8302], ["O", "4c", 0.1961, 0.1961, 0.1688]], "relaxed_in": "r²SCAN", "starting_structure": "a calculated one from the Alexandria database"}, "values": {"electron_mass_mₑ": 4.5, "electron_masses_by_direction_mₑ": {"in the ab plane": 3.3, "along c": 19}, "electron_density_of_states_mass_mₑ": 9.2, "effective_density_of_conduction_states_at_300_K_per_cm3": 7e+20, "distance_to_the_next_conduction_band_of_its_spin_eV": 0.0, "hole_mass_mₑ": 4.2, "hole_masses_by_direction_mₑ": {"in the ab plane": 3.5, "along c": 7.1}, "hole_density_of_states_mass_mₑ": 5.6, "effective_density_of_valence_states_at_300_K_per_cm3": 3.4e+20, "distance_to_the_next_valence_band_of_its_spin_eV": 0.0}, "ground_state": {"method": "r²SCAN", "program": "dft", "energy_above_hull_meV_per_atom": 48, "magnetic_order": "antiferromagnetic"}, "notes_on_the_results": {"notes": ["The gap of these bands, 0.31 eV, is well under HSE06's, 1.30, but HSE06 can overstate the gaps of such compounds, so either may be the nearer.", "The real crystal may be a metal, without these band edges.", "The magnetic cell is twice as large as the crystal's primitive cell. That folds the bands, so the next band can be the same one, brought from another wavevector.", "The remaining notes are on the crystal's structure and ground state.", "Without a U, the gap in r²SCAN of a compound with moments on an open d shell can be several times too narrow.", "The ground state leaves out spin–orbit coupling, which is strong on Rh, and can change or remove the moments, and with them the order and any gap."], "on_the_method": {"known_error": "We have no test on magnets or on bands as narrow as its electrons' and holes', whose masses depend strongly on the functional, and whose real carriers often hop as small polarons."}}, "run_times": {"this_property": ["r²SCAN single point with band energies, 6 runs (36 atoms, 243 k-points, spin-polarised): from 29 s (bands at 1 k-point) to 6.0 min (bands at 320 k-points) on 16 vCPUs, summing to 14 min.", "BoltzTraP2, band interpolation and Boltzmann transport (36 atoms, 18 bands, 202 irreducible k-points): 6 s on 4 vCPUs (Intel Xeon).", "Together these used 3.6 vCPU-hours."]}}